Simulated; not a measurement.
{"pair": "Ti–Tc", "atomic_numbers": [22, 43], "series": ["Short-range repulsion between Ti and another atom", "Short-range repulsion between Tc and another atom"], "about": "The energy of two neutral atoms as they're pushed together, over that of the separate atoms in the same method. It sets how an ion scatters and slows in plasma etching, sputtering and implantation. Each value is that of the lowest electronic state found with the nuclei at rest. A real collision can be too fast to stay in that state, and can eject electrons, and in a solid the neighbours change the last few eV.", "method": "All-electron calculations in PySCF, spin-unrestricted, with scalar relativity (spin-free X2C), Gaussian nuclei, density fitting and no spin–orbit coupling. The basis is Dyall's uncontracted all-electron triple-zeta one, to which we added even-tempered diffuse functions, and d and f functions in its gaps. It has no counterpoise correction. Of the functionals, r²SCAN is the main one, and only ωB97M-V has a term for dispersion.", "search": "At each distance r²SCAN searched the spins and the numbers of filled σ, π, δ and φ orbitals, in the like double-zeta basis, with real orbitals and the symmetry C2v. It moved one electron at a time, tried the neighbouring distances' configurations and orbitals, and tried opposite spins on the two atoms. The other methods ranked up to twelve of its configurations within 2 eV of its lowest, in that basis. Its own lowest few and each of theirs were then run in the triple-zeta basis, where each method gives its lowest. They all start from r²SCAN's orbitals, so they can miss a state that it puts higher or lacks, as where Hartree–Fock would part the two spins further, or slide into another of the same symmetry. No solution's stability was tested, so one may be a saddle point, and too high. For each free atom, up to eight within 2 eV were run in every method. A d-block atom was also run from every high-spin filling of its s and d orbitals, and of their hybrids. Under about 100 eV, Hartree–Fock then made a like search of its own for the pair, and gives the lower of its two results. MP2 and CCSD(T) weren't run on that search's states. Since r²SCAN doesn't keep Tc's d⁵s², every method, with MP2 and CCSD(T), was also run under about 15 eV from the free atoms' Hartree–Fock orbitals, with Tc in that state and any spins opposed, and gives its lowest result.", "correlated_methods": "CCSD(T) is unrestricted MP2 in the triple-zeta basis, plus the difference between CCSD(T) and MP2 in the double-zeta one, without its highest empty orbitals. For the pair it's the lowest over the configurations that are lowest in r²SCAN, ωB97M-V or MP2. A run with an amplitude over 0.6 has broken down, and isn't counted, for the pair or for an atom. CCSD(T) also needs the same Hartree–Fock determinant in both bases. So under 100 eV it isn't given where a jump in the difference between their MP2 correlation energies suggests otherwise, as at about 0.2% of points. MP2 and CCSD(T) correlate the outer 27 of the 65 electrons, and are given only at distances where a gap still lies between those and the rest. In MP2 tests of four heavy pairs that freeze shallow shells, that raised the repulsion by up to 4% at 20 to 110 eV, and by up to 16% at a few eV.", "formulas": "ZBL, Kr–C and Molière aren't calculations of this pair. They're the general screened Coulomb formulas that simulators of sputtering and implantation use, with the last two on Firsov's screening length, as in SDTrimSP's manual (Mutzke et al., report IPP 2019-02).", "numerical_checks": "A sample of 89 pairs was searched again, about twice as widely. Atoms with open d shells are the hardest to search, and there is one such atom in 39 of those pairs, and two in 14. Of the sample's 1845 distances, the second search was over 0.05 eV lower at 5 (at worst by 0.08 eV, for Mg–La at 2.2 Å, or 4% of its energy of 2.11 eV), and the first at 4 (at worst by 0.12 eV, for Br–Zr at 2 Å, or 7.1% of its energy of -1.67 eV). At 24 test geometries of 12 pairs, a much finer grid, exact integrals on the same density, and dropping fewer nearly dependent functions each moved r²SCAN's repulsion by at most 0.004 eV, and at most 0.7%.", "lab_check": "This sort of pair hasn't been checked against measurements, which we have only for pairs of noble gases. Pairs of noble gases missed our check against 26 curves of 14 pairs, which were fitted to the scattering of fast beams between 1954 and 1974, and mostly come from one review (Leonas, Sov. Phys. Usp. 15, 266 (1973)). At the middles of those curves, from 0.4 to 78 eV, r²SCAN's closest approach is off by a mean 5.4% (the mark was 5%, the signed mean is +3.7% and the worst 13%), CCSD(T)'s by 5.4% and the ZBL formula's by 9.7%. In its changes between pairs, of a mean 0.61 Å, r²SCAN is off by 21% (the mark was a third), with the right sign in 219 of the 222 over 0.1 Å.", "doubts": ["CCSD(T) puts the free Ti atom's configuration that is lowest in r²SCAN 0.9 eV over another. So the two methods' curves end in unlike atoms, and r²SCAN's last few eV are less sure, as are the formulas' errors against them.", "Some of these results are doubtful; see the notes after them."], "free_atoms_in_r²SCAN": {"Ti": {"spin": 4, "highest_filled_level_eV": -2.77, "spin_in_other_methods": {"PBE0": 2, "ωB97M-V": 2, "Hartree–Fock": 2, "MP2": 2, "CCSD(T)": 2}}, "Tc": {"spin": 5, "highest_filled_level_eV": -3.62}}, "energies_eV": [{"distance_Å": 0.25, "r²SCAN": 9786.4, "LDA": 9762.9, "PBE0": 9781.0, "ωB97M-V": 9786.4, "Hartree–Fock": 9798.4, "ZBL": 9898.4, "Kr–C": 9737.1, "Molière": 9741.9}, {"distance_Å": 0.3, "r²SCAN": 6521.4, "LDA": 6500.0, "PBE0": 6517.9, "ωB97M-V": 6522.3, "Hartree–Fock": 6539.0, "MP2": 6531.1, "CCSD(T)": 6532.4, "ZBL": 6418.9, "Kr–C": 6357.6, "Molière": 6586.0}, {"distance_Å": 0.35, "r²SCAN": 4369.0, "LDA": 4352.9, "PBE0": 4366.1, "ωB97M-V": 4369.5, "Hartree–Fock": 4379.9, "MP2": 4373.9, "CCSD(T)": 4375.7, "ZBL": 4344.8, "Kr–C": 4322.6, "Molière": 4659.7}, {"distance_Å": 0.4, "r²SCAN": 3034.9, "LDA": 3021.6, "PBE0": 3032.9, "ωB97M-V": 3035.4, "Hartree–Fock": 3044.7, "MP2": 3037.6, "CCSD(T)": 3039.7, "ZBL": 3041.0, "Kr–C": 3031.4, "Molière": 3404.1}, {"distance_Å": 0.45, "r²SCAN": 2181.7, "LDA": 2170.1, "PBE0": 2180.1, "ωB97M-V": 2182.0, "Hartree–Fock": 2191.3, "MP2": 2183.3, "CCSD(T)": 2185.6, "ZBL": 2186.6, "Kr–C": 2179.3, "Molière": 2544.9}, {"distance_Å": 0.5, "r²SCAN": 1603.4, "LDA": 1592.9, "PBE0": 1602.0, "ωB97M-V": 1603.9, "Hartree–Fock": 1612.6, "MP2": 1604.9, "CCSD(T)": 1607.1, "ZBL": 1607.2, "Kr–C": 1599.2, "Molière": 1935.4}, {"distance_Å": 0.6, "r²SCAN": 911.9, "LDA": 903.7, "PBE0": 910.8, "ωB97M-V": 912.3, "Hartree–Fock": 919.6, "MP2": 913.1, "CCSD(T)": 915.0, "ZBL": 914.5, "Kr–C": 905.2, "Molière": 1160.4}, {"distance_Å": 0.7, "r²SCAN": 524.0, "LDA": 517.0, "PBE0": 523.2, "ωB97M-V": 524.5, "Hartree–Fock": 532.4, "MP2": 524.3, "CCSD(T)": 526.4, "ZBL": 548.3, "Kr–C": 539.6, "Molière": 719.1}, {"distance_Å": 0.8, "r²SCAN": 294.7, "LDA": 289.1, "PBE0": 294.2, "ωB97M-V": 295.3, "Hartree–Fock": 302.9, "MP2": 293.5, "CCSD(T)": 296.5, "ZBL": 341.7, "Kr–C": 334.4, "Molière": 455.7}, {"distance_Å": 0.9, "r²SCAN": 168.2, "LDA": 163.4, "PBE0": 167.8, "ωB97M-V": 168.8, "Hartree–Fock": 176.1, "MP2": 166.7, "CCSD(T)": 169.8, "ZBL": 219.4, "Kr–C": 213.4, "Molière": 293.6}, {"distance_Å": 1.0, "r²SCAN": 97.08, "LDA": 92.83, "PBE0": 96.84, "ωB97M-V": 97.76, "Hartree–Fock": 105.2, "MP2": 95.32, "CCSD(T)": 98.53, "ZBL": 144.4, "Kr–C": 139.3, "Molière": 191.6}, {"distance_Å": 1.1, "r²SCAN": 55.48, "LDA": 51.5, "PBE0": 55.34, "ωB97M-V": 56.25, "Hartree–Fock": 63.93, "MP2": 53.32, "CCSD(T)": 56.79, "ZBL": 97.07, "Kr–C": 92.51, "Molière": 126.3}, {"distance_Å": 1.2, "r²SCAN": 30.28, "LDA": 26.43, "PBE0": 30.22, "ωB97M-V": 31.11, "Hartree–Fock": 39.08, "MP2": 27.58, "CCSD(T)": 31.4, "ZBL": 66.46, "Kr–C": 62.26, "Molière": 83.92}, {"distance_Å": 1.3, "r²SCAN": 14.87, "LDA": 11.1, "PBE0": 14.92, "ωB97M-V": 15.79, "Hartree–Fock": 24.03, "MP2": 11.56, "CCSD(T)": 15.8, "ZBL": 46.26, "Kr–C": 42.34, "Molière": 56.17}, {"distance_Å": 1.4, "r²SCAN": 5.673, "LDA": 1.975, "PBE0": 5.848, "ωB97M-V": 6.731, "Hartree–Fock": 15.21, "MP2": 2.092, "CCSD(T)": 6.501, "ZBL": 32.7, "Kr–C": 29.03, "Molière": 37.82}, {"distance_Å": 1.5, "r²SCAN": 0.489, "LDA": -3.141, "PBE0": 0.799, "ωB97M-V": 1.713, "Hartree–Fock": 10.27, "MP2": -3.222, "CCSD(T)": 1.152, "ZBL": 23.44, "Kr–C": 20.04, "Molière": 25.59}, {"distance_Å": 1.6, "r²SCAN": -2.142, "LDA": -5.715, "PBE0": -1.705, "ωB97M-V": -0.79, "Hartree–Fock": 7.372, "MP2": -6.149, "CCSD(T)": -1.561, "ZBL": 17.02, "Kr–C": 13.92, "Molière": 17.4}, {"distance_Å": 1.8, "r²SCAN": -3.668, "LDA": -6.873, "PBE0": -3.124, "ωB97M-V": -2.191, "Hartree–Fock": 3.903, "MP2": -6.756, "CCSD(T)": -3.068, "ZBL": 9.292, "Kr–C": 6.799, "Molière": 8.13}], "closest_approach": {"about": "The turning point of a head-on collision with that energy in the centre-of-mass frame, by interpolating each method's energies.", "values": [{"energy_eV": 1, "distance_Å": {"r²SCAN": 1.486, "LDA": 1.415, "PBE0": 1.494, "ωB97M-V": 1.521, "MP2": 1.416, "CCSD(T)": 1.504, "ZBL": 2.653, "Kr–C": 2.353, "Molière": 2.367}, "formulas'_errors_in_%_of_r²SCAN's_distance": {"ZBL": 78.5, "Kr–C": 58.3, "Molière": 59.2}, "of_the_methods_but_Hartree–Fock": {"spread_in_%_of_r²SCAN's_distance": 7.2, "against_ZBL": "all stop the atoms closer together"}}, {"energy_eV": 3, "distance_Å": {"r²SCAN": 1.444, "LDA": 1.385, "PBE0": 1.448, "ωB97M-V": 1.467, "MP2": 1.387, "CCSD(T)": 1.458, "ZBL": 2.211, "Kr–C": 2.033, "Molière": 2.067}, "formulas'_errors_in_%_of_r²SCAN's_distance": {"ZBL": 53.2, "Kr–C": 40.8, "Molière": 43.2}, "of_the_methods_but_Hartree–Fock": {"spread_in_%_of_r²SCAN's_distance": 5.7, "against_ZBL": "all stop the atoms closer together"}}, {"energy_eV": 10, "distance_Å": {"r²SCAN": 1.346, "LDA": 1.31, "PBE0": 1.347, "ωB97M-V": 1.357, "Hartree–Fock": 1.508, "MP2": 1.313, "CCSD(T)": 1.356, "ZBL": 1.775, "Kr–C": 1.692, "Molière": 1.745}, "formulas'_errors_in_%_of_r²SCAN's_distance": {"ZBL": 31.9, "Kr–C": 25.7, "Molière": 29.7}, "of_the_methods_but_Hartree–Fock": {"spread_in_%_of_r²SCAN's_distance": 3.5, "against_ZBL": "all stop the atoms closer together"}}, {"energy_eV": 30, "distance_Å": {"r²SCAN": 1.201, "LDA": 1.182, "PBE0": 1.201, "ωB97M-V": 1.206, "Hartree–Fock": 1.254, "MP2": 1.188, "CCSD(T)": 1.207, "ZBL": 1.426, "Kr–C": 1.391, "Molière": 1.459}, "formulas'_errors_in_%_of_r²SCAN's_distance": {"ZBL": 18.7, "Kr–C": 15.8, "Molière": 21.5}, "of_the_methods_but_Hartree–Fock": {"spread_in_%_of_r²SCAN's_distance": 2.1, "against_ZBL": "all stop the atoms closer together"}}, {"energy_eV": 100, "distance_Å": {"r²SCAN": 0.995, "LDA": 0.987, "PBE0": 0.994, "ωB97M-V": 0.996, "Hartree–Fock": 1.01, "MP2": 0.992, "CCSD(T)": 0.997, "ZBL": 1.092, "Kr–C": 1.081, "Molière": 1.157}, "formulas'_errors_in_%_of_r²SCAN's_distance": {"ZBL": 9.8, "Kr–C": 8.7, "Molière": 16.3}, "of_the_methods_but_Hartree–Fock": {"spread_in_%_of_r²SCAN's_distance": 1.0, "against_ZBL": "all stop the atoms closer together"}}, {"energy_eV": 300, "distance_Å": {"r²SCAN": 0.797, "LDA": 0.794, "PBE0": 0.797, "ωB97M-V": 0.797, "Hartree–Fock": 0.802, "MP2": 0.796, "CCSD(T)": 0.798, "ZBL": 0.829, "Kr–C": 0.824, "Molière": 0.895}, "formulas'_errors_in_%_of_r²SCAN's_distance": {"ZBL": 4.0, "Kr–C": 3.4, "Molière": 12.3}, "of_the_methods_but_Hartree–Fock": {"spread_in_%_of_r²SCAN's_distance": 0.6, "against_ZBL": "all stop the atoms closer together"}}, {"energy_eV": 1000, "distance_Å": {"r²SCAN": 0.583, "LDA": 0.582, "PBE0": 0.583, "ωB97M-V": 0.583, "Hartree–Fock": 0.585, "MP2": 0.584, "CCSD(T)": 0.584, "ZBL": 0.583, "Kr–C": 0.582, "Molière": 0.63}, "formulas'_errors_in_%_of_r²SCAN's_distance": {"ZBL": 0.0, "Kr–C": -0.3, "Molière": 8.1}, "of_the_methods_but_Hartree–Fock": {"spread_in_%_of_r²SCAN's_distance": 0.4, "against_ZBL": "they disagree on the sign"}}, {"energy_eV": 3000, "distance_Å": {"r²SCAN": 0.4017, "LDA": 0.401, "PBE0": 0.4016, "ωB97M-V": 0.4017, "Hartree–Fock": 0.4022, "MP2": 0.4018, "CCSD(T)": 0.4019, "ZBL": 0.402, "Kr–C": 0.4015, "Molière": 0.4213}, "formulas'_errors_in_%_of_r²SCAN's_distance": {"ZBL": 0.1, "Kr–C": 0.0, "Molière": 4.9}, "of_the_methods_but_Hartree–Fock": {"spread_in_%_of_r²SCAN's_distance": 0.2, "against_ZBL": "all stop the atoms closer together"}}]}, "momentum_transfer_cross_section": {"about": "The classical scattering integral of 1 − cos θ over the impact area, at that energy in the centre-of-mass frame, by our own quadrature. A calculated curve counts only where it's positive, so the pair's attraction is left out. The nuclear stopping is the energy that the moving atom loses to one at rest, integrated over the impact area, and so is that area times half its loss in a head-on collision. It's for the elements' mean masses, and leaves out electronic stopping.", "values": [{"energy_eV": 100, "area_Å²": {"r²SCAN": 3.55, "LDA": 3.49, "PBE0": 3.55, "ωB97M-V": 3.56, "MP2": 3.53, "CCSD(T)": 3.57, "ZBL": 4.41, "Kr–C": 4.3, "Molière": 4.85}, "formulas'_errors_in_%_of_r²SCAN's_area": {"ZBL": 24.2, "Kr–C": 21.0, "Molière": 36.7}, "nuclear_stopping": {"Ti on Tc": {"energy_in_the_laboratory_eV": 149, "eV_Å²": {"r²SCAN": 233.0, "ZBL": 290.0}}, "Tc on Ti": {"energy_in_the_laboratory_eV": 305, "eV_Å²": {"r²SCAN": 477.0, "ZBL": 592.0}}}}, {"energy_eV": 300, "area_Å²": {"r²SCAN": 2.34, "LDA": 2.32, "PBE0": 2.34, "ωB97M-V": 2.34, "MP2": 2.34, "CCSD(T)": 2.35, "ZBL": 2.61, "Kr–C": 2.58, "Molière": 3.01}, "formulas'_errors_in_%_of_r²SCAN's_area": {"ZBL": 11.5, "Kr–C": 10.1, "Molière": 28.8}, "nuclear_stopping": {"Ti on Tc": {"energy_in_the_laboratory_eV": 447, "eV_Å²": {"r²SCAN": 461.0, "ZBL": 514.0}}, "Tc on Ti": {"energy_in_the_laboratory_eV": 914, "eV_Å²": {"r²SCAN": 943.0, "ZBL": 1050.0}}}}, {"energy_eV": 1000, "area_Å²": {"r²SCAN": 1.33, "LDA": 1.33, "PBE0": 1.33, "ωB97M-V": 1.33, "MP2": 1.33, "CCSD(T)": 1.33, "ZBL": 1.35, "Kr–C": 1.34, "Molière": 1.59}, "formulas'_errors_in_%_of_r²SCAN's_area": {"ZBL": 1.3, "Kr–C": 0.5, "Molière": 19.2}, "nuclear_stopping": {"Ti on Tc": {"energy_in_the_laboratory_eV": 1489, "eV_Å²": {"r²SCAN": 875.0, "ZBL": 886.0}}, "Tc on Ti": {"energy_in_the_laboratory_eV": 3045, "eV_Å²": {"r²SCAN": 1790.0, "ZBL": 1810.0}}}}, {"energy_eV": 3000, "area_Å²": {"r²SCAN": 0.675, "LDA": 0.673, "PBE0": 0.675, "ωB97M-V": 0.675, "MP2": 0.676, "CCSD(T)": 0.676, "ZBL": 0.671, "Kr–C": 0.669, "Molière": 0.765}, "formulas'_errors_in_%_of_r²SCAN's_area": {"ZBL": -0.6, "Kr–C": -0.9, "Molière": 13.4}, "nuclear_stopping": {"Ti on Tc": {"energy_in_the_laboratory_eV": 4467, "eV_Å²": {"r²SCAN": 1330.0, "ZBL": 1320.0}}, "Tc on Ti": {"energy_in_the_laboratory_eV": 9136, "eV_Å²": {"r²SCAN": 2720.0, "ZBL": 2700.0}}}}]}, "electronic_states": {"about": "In r²SCAN. The screening is the energy as a share of the bare nuclei's repulsion. The spin is the excess of electrons with one spin over those with the other, or 2S. Where S² is well over S(S + 1), the determinant mixes several spin states, and its spin needn't be the true ground state's. Other methods' spins are given where their lowest configuration's differs. A dipole is positive if the second atom's end is. The next configuration's energy is over the lowest's, and is given only where one that was run lies within 1 eV. It has to differ in its numbers of σ, π, δ or φ electrons, or of doubly filled orbitals.", "values": [{"distance_Å": 0.25, "screening": 0.18, "electrons": "26 σ, 27 π, 12 δ", "spin": 1, "S²": 0.77, "highest_filled_level_eV": -5.88, "dipole_D": 2.89, "starts_tried": 7}, {"distance_Å": 0.3, "screening": 0.144, "electrons": "26 σ, 27 π, 12 δ", "spin": 1, "S²": 0.77, "highest_filled_level_eV": -5.74, "dipole_D": 2.9, "starts_tried": 15}, {"distance_Å": 0.35, "screening": 0.112, "electrons": "27 σ, 26 π, 12 δ", "spin": 3, "S²": 3.77, "highest_filled_level_eV": -4.64, "dipole_D": 0.14, "next_configuration_eV": 0.46, "starts_tried": 26}, {"distance_Å": 0.4, "screening": 0.0891, "electrons": "27 σ, 28 π, 10 δ", "spin": 3, "S²": 3.76, "highest_filled_level_eV": -5.82, "dipole_D": -1.13, "starts_tried": 21}, {"distance_Å": 0.45, "screening": 0.0721, "electrons": "28 σ, 28 π, 9 δ", "spin": 1, "S²": 0.76, "highest_filled_level_eV": -4.5, "dipole_D": -3.34, "next_configuration_eV": 0.18, "starts_tried": 17}, {"distance_Å": 0.5, "screening": 0.0589, "electrons": "28 σ, 28 π, 9 δ", "spin": 1, "S²": 0.75, "highest_filled_level_eV": -2.18, "dipole_D": -4.77, "starts_tried": 14}, {"distance_Å": 0.6, "screening": 0.0402, "electrons": "28 σ, 29 π, 8 δ", "spin": 1, "S²": 0.76, "highest_filled_level_eV": -2.29, "dipole_D": -2.54, "next_configuration_eV": 0.35, "starts_tried": 9}, {"distance_Å": 0.7, "screening": 0.0269, "electrons": "29 σ, 28 π, 8 δ", "spin": 1, "S²": 0.75, "highest_filled_level_eV": -2.97, "dipole_D": -1.39, "starts_tried": 7}, {"distance_Å": 0.8, "screening": 0.0173, "electrons": "29 σ, 28 π, 8 δ", "spin": 1, "S²": 0.75, "highest_filled_level_eV": -3.22, "dipole_D": -0.8, "starts_tried": 6}, {"distance_Å": 0.9, "screening": 0.0111, "electrons": "29 σ, 28 π, 8 δ", "spin": 1, "S²": 0.75, "highest_filled_level_eV": -3.14, "dipole_D": -1.31, "starts_tried": 6}, {"distance_Å": 1.0, "screening": 0.00713, "electrons": "29 σ, 28 π, 8 δ", "spin": 1, "S²": 0.75, "highest_filled_level_eV": -3.05, "dipole_D": -2.2, "starts_tried": 6}, {"distance_Å": 1.1, "screening": 0.00448, "electrons": "29 σ, 28 π, 8 δ", "spin": 1, "S²": 0.75, "highest_filled_level_eV": -2.98, "dipole_D": -2.87, "starts_tried": 6}, {"distance_Å": 1.2, "screening": 0.00267, "electrons": "29 σ, 28 π, 8 δ", "spin": 1, "S²": 0.75, "highest_filled_level_eV": -2.98, "dipole_D": -3.05, "starts_tried": 8}, {"distance_Å": 1.3, "screening": 0.00142, "electrons": "29 σ, 28 π, 8 δ", "spin": 1, "S²": 0.75, "highest_filled_level_eV": -3.09, "dipole_D": -2.69, "starts_tried": 19}, {"distance_Å": 1.4, "screening": 0.000583, "electrons": "29 σ, 28 π, 8 δ", "spin": 1, "S²": 0.75, "highest_filled_level_eV": -3.26, "dipole_D": -2.13, "starts_tried": 23}, {"distance_Å": 1.5, "screening": 5.38e-05, "electrons": "29 σ, 28 π, 8 δ", "spin": 1, "S²": 0.75, "highest_filled_level_eV": -3.46, "dipole_D": -1.62, "starts_tried": 24}, {"distance_Å": 1.6, "screening": -0.000252, "electrons": "29 σ, 28 π, 8 δ", "spin": 1, "S²": 0.75, "highest_filled_level_eV": -3.68, "dipole_D": -1.26, "next_configuration_eV": 0.9, "starts_tried": 25}, {"distance_Å": 1.8, "screening": -0.000485, "electrons": "30 σ, 28 π, 7 δ", "spin": 1, "S²": 0.99, "highest_filled_level_eV": -4.26, "dipole_D": -1.01, "next_configuration_eV": 0.33, "starts_tried": 31}]}, "convergence_with_the_basis": [{"distance_Å": 0.4, "r²SCAN_eV": {"double_zeta": 3061.6, "triple_zeta": 3034.9, "quadruple_zeta": 3031.6}, "triple_over_quadruple_in_%": 0.1}, {"distance_Å": 0.8, "r²SCAN_eV": {"double_zeta": 299.3, "triple_zeta": 294.7, "quadruple_zeta": 293.5}, "triple_over_quadruple_in_%": 0.4}, {"distance_Å": 1.2, "r²SCAN_eV": {"double_zeta": 31.09, "triple_zeta": 30.28, "quadruple_zeta": 30.02}, "triple_over_quadruple_in_%": 0.9}, {"distance_Å": 1.4, "r²SCAN_eV": {"double_zeta": 5.928, "triple_zeta": 5.673, "quadruple_zeta": 5.613}, "triple_over_quadruple_in_%": 1.1}], "against_VASP": {"about": "How close VASP's PAW files can come. These are other runs than those above: r²SCAN without spin and with Fermi smearing of 0.3 eV, for the pair and its atoms, so that both codes treat spin and occupations alike. The values are free energies. VASP had its PBE-made files, a cubic box of 11 Å and the stated cutoff. Its error is against PySCF with all electrons, and includes those of its frozen cores, its overlapping spheres, its cutoff and its box, and that of PySCF's basis. The box's reached 3.5% in tests with Cs, at 3 eV. VASP's error is given as a percentage only where the all-electron repulsion is over 3 eV. A null is a run that didn't converge or finish, as VASP's may not where its spheres overlap far.", "values": [{"distance_Å": 0.9, "all_electrons_eV": 164.5, "VASP_eV": {"Ti and Tc at 400 eV": 28.54, "Ti_pv and Tc_pv at 400 eV": 197.9, "Ti_sv_GW and Tc_sv_GW at 900 eV": 194.8}, "error_in_%": {"Ti and Tc at 400 eV": -82.7, "Ti_pv and Tc_pv at 400 eV": 20.3, "Ti_sv_GW and Tc_sv_GW at 900 eV": 18.4}}, {"distance_Å": 1.0, "all_electrons_eV": 93.42, "VASP_eV": {"Ti and Tc at 400 eV": 14.89, "Ti_pv and Tc_pv at 400 eV": 113.1, "Ti_sv_GW and Tc_sv_GW at 900 eV": 108.2}, "error_in_%": {"Ti and Tc at 400 eV": -84.1, "Ti_pv and Tc_pv at 400 eV": 21.1, "Ti_sv_GW and Tc_sv_GW at 900 eV": 15.8}}, {"distance_Å": 1.1, "all_electrons_eV": 51.82, "VASP_eV": {"Ti and Tc at 400 eV": 5.599, "Ti_pv and Tc_pv at 400 eV": 60.38, "Ti_sv_GW and Tc_sv_GW at 900 eV": 57.88}, "error_in_%": {"Ti and Tc at 400 eV": -89.2, "Ti_pv and Tc_pv at 400 eV": 16.5, "Ti_sv_GW and Tc_sv_GW at 900 eV": 11.7}}, {"distance_Å": 1.2, "all_electrons_eV": 26.6, "VASP_eV": {"Ti and Tc at 400 eV": -0.276, "Ti_pv and Tc_pv at 400 eV": 30.07, "Ti_sv_GW and Tc_sv_GW at 900 eV": 29.0}, "error_in_%": {"Ti and Tc at 400 eV": -101.0, "Ti_pv and Tc_pv at 400 eV": 13.0, "Ti_sv_GW and Tc_sv_GW at 900 eV": 9.0}}, {"distance_Å": 1.3, "all_electrons_eV": 11.18, "VASP_eV": {"Ti and Tc at 400 eV": -4.068, "Ti_pv and Tc_pv at 400 eV": 13.15, "Ti_sv_GW and Tc_sv_GW at 900 eV": 12.11}, "error_in_%": {"Ti and Tc at 400 eV": -136.4, "Ti_pv and Tc_pv at 400 eV": 17.6, "Ti_sv_GW and Tc_sv_GW at 900 eV": 8.3}}, {"distance_Å": 1.4, "all_electrons_eV": 1.978, "VASP_eV": {"Ti and Tc at 400 eV": -6.508, "Ti_pv and Tc_pv at 400 eV": 3.665, "Ti_sv_GW and Tc_sv_GW at 900 eV": 2.266}}, {"distance_Å": 1.5, "all_electrons_eV": -3.221, "VASP_eV": {"Ti and Tc at 400 eV": -7.87, "Ti_pv and Tc_pv at 400 eV": -1.669, "Ti_sv_GW and Tc_sv_GW at 900 eV": -3.167}}, {"distance_Å": 1.6, "all_electrons_eV": -5.908, "VASP_eV": {"Ti and Tc at 400 eV": -8.458, "Ti_pv and Tc_pv at 400 eV": -4.613, "Ti_sv_GW and Tc_sv_GW at 900 eV": -5.908}}, {"distance_Å": 1.8, "all_electrons_eV": -7.518, "VASP_eV": {"Ti and Tc at 400 eV": -8.377, "Ti_pv and Tc_pv at 400 eV": -6.92, "Ti_sv_GW and Tc_sv_GW at 900 eV": -7.514}}, {"distance_Å": 2.0, "all_electrons_eV": -7.155, "VASP_eV": {"Ti and Tc at 400 eV": -7.507, "Ti_pv and Tc_pv at 400 eV": -6.986, "Ti_sv_GW and Tc_sv_GW at 900 eV": -7.148}}, {"distance_Å": 2.2, "all_electrons_eV": -6.108, "VASP_eV": {"Ti and Tc at 400 eV": -6.254, "Ti_pv and Tc_pv at 400 eV": -6.058, "Ti_sv_GW and Tc_sv_GW at 900 eV": -6.099}}]}, "notes_on_the_results": {"doubts": ["r²SCAN's lowest free Tc atom has a hybrid of s and dz², where Hartree–Fock's and CCSD(T)'s is d⁵s². So their curves end in unlike atoms, and r²SCAN's last few eV are less sure, as are the formulas' errors against them.", "At 0.3, 0.7, 1.4, 1.5, 1.6, 1.8 Å a coupled-cluster amplitude is over 0.25, so one determinant describes the pair poorly, and MP2 and CCSD(T) are less sure there.", "At 1.2, 1.3, 1.4, 1.5, 1.6, 1.8 Å MP2 is over 1.5 eV and over 10% from CCSD(T), so its second order isn't enough there."]}, "run_times": ["a free atom's levels in PySCF, in r²SCAN and then Hartree–Fock, to choose its frozen core, 2 runs (1 atoms): 5 to 6 s each on 16 vCPUs (AMD EPYC).", "all-electron runs of a free atom in PySCF: a search of its configurations in r²SCAN, and then LDA, PBE0, ωB97M-V, Hartree–Fock, MP2 and CCSD(T), 2 runs (1 atoms): 128 to 135 s each on 16 vCPUs (AMD EPYC).", "all-electron runs of the pair at each distance in PySCF: a search of its configurations in r²SCAN, and then LDA, PBE0, ωB97M-V, Hartree–Fock, MP2 and CCSD(T) (2 atoms): 6,899 s on 32 vCPUs (AMD EPYC).", "a search of the pair's configurations, in all-electron Hartree–Fock in PySCF (2 atoms): 2,110 s on 16 vCPUs (Intel Xeon).", "all-electron runs of a free atom in PySCF, from each high-spin filling of its s and d orbitals: r²SCAN, LDA, PBE0, ωB97M-V, Hartree–Fock, MP2 and CCSD(T), 2 runs (1 atoms): 83 to 650 s each on 16 vCPUs (Intel Xeon).", "all-electron runs of the pair in PySCF, in each method, from its free atoms' Hartree–Fock orbitals (2 atoms): 2,893 s on 16 vCPUs (AMD EPYC).", "all-electron r²SCAN single points without spin in PySCF, of the pair and its atoms (2 atoms): 169 s on 16 vCPUs (AMD EPYC)."]}